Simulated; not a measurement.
{"formula": "Cr2TeO6", "space_group": "P4_2/mnm", "property": "band gap", "method": {"name": "HSE06, without phonons or spin–orbit coupling, but for the values that name the coupling", "program": "dft", "known_error": "In our tests on 44 magnetic insulators of 3d metals, HSE06 missed the measured gap, mostly an edge of absorption, by 0.7 eV on average, and was usually too wide."}, "notes": ["Excitations within a partly filled d shell can absorb light far below this gap.", "That is with the moments along c, and is only an estimate, since a magnet's band edges may be other states in the two methods.", "The remaining notes are on the crystal's structure and ground state.", "r²SCAN+U can choose the wrong magnetic order, or give one to a crystal that really has none."], "structure": {"cell": {"a": 4.561, "c": 9.028}, "sites": [["Cr", "4e", 0, 0, 0.335], ["Te", "2a", 0, 0, 0], ["O", "4f", 0.3001, 0.3001, 0], ["O", "8j", 0.3075, 0.3075, 0.3366]], "relaxed_in": "r²SCAN+U (U = 1 eV on Cr)", "starting_structure": "a measured one from the Crystallography Open Database"}, "values": {"band_gap_eV": 3.49, "gap_type": "direct", "valence_top_at": "A", "conduction_bottom_at": "A", "least_direct_gap_eV": 3.49, "band_gap_with_spin_orbit_eV": 3.5, "sizes_of_the_largest_moments_within_atomic_spheres_μB": {"Cr": 2.43}}, "measured": ["Measured: ordered moment 2.45 μB (powder, for Cr, 4.2 K, neutron diffraction).", "Measured: ordered moment 2.5 μB (tetragonal, for Cr, neutron diffraction)."], "ground_state": {"method": "r²SCAN+U", "program": "dft", "energy_above_hull_meV_per_atom": 0, "band_gap_eV": 2.15, "band_gap_with_spin_orbit_eV": 2.16, "magnetic_order": "antiferromagnetic"}, "notes_on_the_results": {"notes": ["The gap with spin–orbit coupling is HSE06's, plus the 0.01 eV that the coupling adds to the gap in r²SCAN+U on this structure."]}, "run_times": {"this_property": ["HSE06 single point with band energies (18 atoms, 75 k-points, bands at 3 k-points, spin-polarised): 1.9 min on 16 vCPUs (AMD EPYC)."]}}